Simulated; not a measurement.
{"formula": "Ca2Cu3AuSn4", "space_group": "P-4m2", "property": "Bader charges", "method": {"name": "r²SCAN, with Bader's analysis of the density", "program": "our DFT code", "known_error": "In our tests on over 100 crystals, our DFT code's and VASP's mean charges of an element differed by 0.01 e in the median, and by about 0.3 e at most, in perchlorates, where our DFT code's match a calculation with all the electrons."}, "notes": ["Sites are numbered by element in the order of the structure's list, and are given only where an element's atoms differ by 0.05 e or more.", "A Bader charge is not an oxidation state: in a salt it's usually smaller, and in an alloy it also counts how the atoms share the space.", "Our own script averages the atoms' charges, and gives any maximum of the density on a bond between two like atoms of a non-metal or metalloid to those atoms.", "Electrons between the atoms, as in an electride, count as an atom's unless the density has a maximum there.", "The values leave out spin–orbit coupling.", "The remaining notes are on the crystal's structure and ground state.", "r²SCAN puts grey tin, the reference for Sn, about 0.1 eV per atom too far below white tin, the metal (against the real difference in Mehl et al., arXiv:2010.07168). So a metal's formation energy can be about 0.1 eV too high for each Sn atom, as our fit to measured intermetallics also finds, with a wide scatter. That changes its energy above the hull only where elemental Sn is a competing phase."], "structure": {"cell": {"a": 4.475, "c": 10.877}, "sites": [["Ca", "2g", 0, 0.5, 0.2394], ["Cu", "1a", 0, 0, 0], ["Cu", "2g", 0, 0.5, 0.6318], ["Au", "1b", 0.5, 0.5, 0], ["Sn", "1c", 0.5, 0.5, 0.5], ["Sn", "1d", 0, 0, 0.5], ["Sn", "2g", 0, 0.5, 0.8628]], "relaxed_in": "r²SCAN", "starting_structure": "a calculated one from the Alexandria database"}, "values": {"mean_charges_e": {"Ca": 1.43, "Cu": -0.41, "Au": -1.04, "Sn": -0.15}, "charges_of_unlike_sites_e": {"Cu1": -0.22, "Cu2": -0.51}, "mean_basin_volumes_Å3": {"Ca": 15.2, "Cu": 18.5, "Au": 26.3, "Sn": 26.4}}, "ground_state": {"method": "r²SCAN", "program": "our DFT code", "energy_above_hull_meV_per_atom": 59, "magnetic_order": "none"}, "run_times": {"this_property": ["Our DFT code, r²SCAN single point with Bader charges (10 atoms, 384 k-points): 46 s on 4 vCPUs (AMD EPYC)."]}}